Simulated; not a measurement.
{"formula": "LiNpBe2H8", "space_group": "P-3m1", "property": "band gap", "method": {"name": "HSE06, without phonons or spin–orbit coupling", "program": "dft", "known_error": "We have no test on such magnets, and in our tests on four magnetic dioxides of actinides HSE06 missed the measured gap by 0.3 eV on average."}, "notes": ["Spin–orbit coupling, which is left out, splits a partly filled f shell, and may change this gap markedly.", "The remaining notes are on the crystal's structure and ground state.", "A partly filled 5f shell has several states in r²SCAN, and a calculation can end in one that is up to 0.1 eV per atom above the lowest, with another gap and another ranking of the magnetic orders.", "The ground state's moments on neptunium are the spins alone, without the orbital moments that spin–orbit coupling brings. The real moments on neptunium, and their order, may be quite different, or they may vanish.", "r²SCAN puts the filled 5f levels of neptunium too high and the empty ones too low, so the real gap may be much wider than r²SCAN's.", "r²SCAN can choose the wrong magnetic order, or give one to a crystal that really has none."], "caution": "The crystal's structure or ground state is in some doubt; see the notes after the results.", "structure": {"cell": {"a": 4.519, "c": 6.541}, "sites": [["Li", "1a", 0, 0, 0], ["Np", "1b", 0, 0, 0.5], ["Be", "2d", "1/3", "2/3", 0.2697], ["H", "2d", "1/3", "2/3", 0.4994], ["H", "6i", 0.1607, 0.8393, 0.2145]], "relaxed_in": "r²SCAN", "starting_structure": "a calculated one from the Alexandria database"}, "values": {"band_gap_eV": 2.53, "gap_type": "direct", "valence_top_at": "A", "conduction_bottom_at": "A", "least_direct_gap_eV": 2.53, "band_gap_with_spin_orbit_eV": null}, "ground_state": {"method": "r²SCAN", "program": "dft", "energy_above_hull_meV_per_atom": 12, "band_gap_eV": 1.48, "band_gap_with_spin_orbit_eV": 1.03, "magnetic_order": "ferromagnetic", "kind_of_order_is_decided_in_this_method": false}, "notes_on_the_results": {"notes": ["Both edges belong to the majority spin.", "HSE06 with spin–orbit coupling isn't set up here for magnets. The change that the coupling makes in r²SCAN would leave a gap of 2.08 eV, but what it does to this partly filled shell there needn't hold in HSE06.", "The remaining notes are on the crystal's structure and ground state.", "The magnetic order is undecided, since the lowest states are too close to rank with confidence.", "The gap depends on the order: in r²SCAN and on the same k-points, another state, with opposed spins and no net moment, has a gap that is 0.07 eV wider."]}, "run_times": {"this_property": ["HSE06 single point, 2 runs (12 atoms, 72 k-points, spin-polarised): 22 to 27 s each on 16 vCPUs (Intel Xeon).", "PBEsol+U single point, 2 runs (12 atoms, 36 k-points, spin-polarised): 3 to 4 s each on 4 vCPUs (Intel Xeon).", "PBEsol+U search for the lowest filling of the orbitals (12 atoms, 36 k-points, spin-polarised, light settings): 3 s on 4 vCPUs (AMD EPYC).", "Together these used 14 vCPU-minutes."]}}